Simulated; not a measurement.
{"formula": "Tl2PdF4", "space_group": "C2/m", "property": "relaxed structure and formation energy", "method": {"name": "r²SCAN", "program": "our DFT code", "known_error": "On oxides and halides in our tests, it missed measured formation enthalpies by 0.07 eV per atom and volumes by 1% on average. Its competing phases and elements may have used any of our builds. Put on one zero, their energies agreed within 0.13 meV per atom in nine of ten, but about one magnetic run in fifty ended in another state."}, "notes": ["A learned potential took the relaxation's first steps, and DFT finished it. No distortion of lower symmetry was looked for, except any that an order of spins or orbitals brings, so the crystal may be unstable against one.", "The values with spin–orbit coupling rest on a further run, with no atom moved. All the others leave it out. In our tests on six compounds, our DFT code and VASP differed by 0.01 eV per atom on average in the coupling's effect on the formation energy.", "The hull is built from a list of measured and predicted phases of these elements, in the same method. Most of those were relaxed by a learned potential and then loosely by DFT, which in a few left the potential's cell as it was.", "In our tests the cohesive energies of 22 transition metals missed by 0.4 eV per atom on average, and a compound carries its elements' errors in proportion.", "Without spin–orbit coupling, which lowers free atoms of Tl, Pb, Bi and Po, the cohesive energy is too high.", "The formation energy is relative to hcp Tl, fcc Pd (ferromagnetic in r²SCAN, unlike the real metal; the moments lower that metal by about 10 meV per Pd atom) and F₂ molecules.", "In our tests on compounds of Rh, Ir, Pd, Pt or Au with oxygen or a halogen, the gap in r²SCAN was typically 30 to 50% narrower than HSE06's, which may itself be too wide."], "structure": {"cell": {"a": 9.812, "b": 6.047, "c": 4.506, "beta": 85.52}, "sites": [["Tl", "4i", 0.3413, 0, 0.296], ["Pd", "2a", 0, 0, 0], ["F", "8j", 0.1043, 0.2337, 0.1879]], "relaxed_in": "r²SCAN", "before_relaxation": {"source": "a calculated one, made by putting other elements into a structure from the Materials Project or the Crystallography Open Database and relaxing it with the learned potential PET-OMat", "space_group": "C2/m", "cell": {"a": 10.146, "b": 6.288, "c": 4.569, "beta": 90.75}, "sites": [["Tl", "4i", 0.3453, 0, 0.2816], ["Pd", "2a", 0, 0, 0], ["F", "8j", 0.1123, 0.2258, 0.1839]]}}, "values": {"formation_energy_eV_per_atom": -1.726, "energy_above_hull_meV_per_atom": 20, "cohesive_energy_eV_per_atom": 3.41, "band_gap_eV": 1.88, "gap_is_direct": false, "least_direct_gap_eV": 2.12, "density_g_per_cm3": 7.37, "volume_Å3_per_atom": 19.04, "magnetic_order": "none", "formation_energy_with_spin_orbit_eV_per_atom": -1.671, "band_gap_with_spin_orbit_eV": 1.84, "least_direct_gap_with_spin_orbit_eV": 2.07, "dimensions_of_bonding": 3, "is_polar": false, "nearest_neighbours_Å": {"Pd–F": 1.97, "Tl–F": 2.73}, "neighbours": {"Tl": "8 F at 2.73 to 3.05 Å [distorted TlF₈ cube]", "Pd": "4 F at 1.97 Å [PdF₄ square]", "F": "1 Pd at 1.97 Å and 4 Tl at 2.73 to 3.05 Å"}, "shortest_distances_of_other_pairs_Å": {"Tl–Pd": 3.61, "Tl–Tl": 3.74}, "lowest_mixture_of_other_formulas": [{"formula": "Tl3F5", "space_group": "Pnma", "share_of_atoms": 0.571, "formation_energy_eV_per_atom": -2.007, "structure_is_from": "Alexandria"}, {"formula": "TlPdF3", "space_group": "Pm-3m", "share_of_atoms": 0.357, "formation_energy_eV_per_atom": -1.678, "structure_is_from": "the Materials Project"}, {"formula": "Pd", "share_of_atoms": 0.071}], "energy_above_that_mixture_meV_per_atom": 20}, "notes_on_the_results": {"notes": ["Through its 8 F, Tl shares faces with 2 Tl, edges with 6 Tl and 3 Pd, and corners with 4 Tl and 2 Pd. Through its 4 F, Pd shares edges with 6 Tl, and corners with 4 Tl.", "Another structure of this formula, one built by analogy with a form of Tl₂NiF₄, in space group I4/mmm, lies 7 meV per atom above the crystal.", "No moments survive from a start with parallel spins.", "The band gap is indirect, from the zone-boundary point k = (1, 0, 0.5) to a point near k = (0, 0.55, 0.5). The least direct gap lies at a point near k = (1, 0.2, 0.5). Here k is in the reciprocal axes of the conventional cell."]}, "run_times": {"relaxation_and_ground_state": ["Our DFT code, r²SCAN single point, 2 runs (7 atoms): 4 s (48 k-points) and 11 s (72 k-points, spin-polarised) on 4 vCPUs (Intel Xeon).", "Our DFT code, r²SCAN relaxation (7 atoms, 72 k-points, 8 steps): 11 s on 4 vCPUs (Intel Xeon).", "Our DFT code, r²SCAN relaxation (7 atoms, 288 k-points, 2 steps): 5 s on 16 vCPUs (AMD EPYC).", "Our DFT code, r²SCAN single point with band energies, 3 runs (7 atoms, 72 k-points): from 5 s (bands at 31 k-points) to 16 s (bands at 133 k-points) on 4 vCPUs (Intel Xeon), summing to 30 s.", "Our DFT code, r²SCAN+SOC single point with band energies (7 atoms, 48 k-points, bands at 12 k-points): 9 s on 4 vCPUs (Intel Xeon).", "Together these used 5.7 vCPU-minutes."]}}